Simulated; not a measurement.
{"title": "HF breaking the last Si–O back bond of (*O)SiF₃, with H₂O as the proton's relay, on α-cristobalite SiO₂(101) with 4.9 F per nm² (after 2 HF)", "sort": "cleavage of the last back bond", "process": "chemical etching, by neutral molecules or atoms in a vacuum, with no ions, light or solvent", "equation": "(*O)SiF₃ + HF(g) + H₂O(g) → *OH + H₂O(g) + SiF₄(g)", "notation": "A star marks an atom that is bound to the rest of the solid, a dot a dangling bond, and (g) one molecule or atom in the gas.", "surface": "α-cristobalite SiO₂(101) with 4.9 F per nm². The surface had already been through (*O)₃SiF + HF(g) → (*O)₂SiF₂ + *OH. Then came (*O)₂SiF₂ + HF(g) → (*O)SiF₃ + *OH. Each earlier step gave the lowest such product that a search found, whatever its barrier.", "molecules": ["HF, hydrogen fluoride", "H₂O, water"], "series": [{"series": "A molecule breaks one of a surface atom's bonds (the etchant: HF; the surface: α-cristobalite SiO₂(101) with 4.9 F per nm²; the site: 1; the bond: to *O (a back bond); the atom's end groups: F₃; the atom's bonds to the solid: 1; the earlier steps: 2 × HF)", "what_changes": "the proton's relay", "here": "H₂O"}, {"series": "A molecule breaks one of a surface atom's bonds (the etchant: HF; the proton's relay: H₂O; the atom's end groups: F₃; the atom's bonds to the solid: 1; the earlier steps: 2 × HF; the kind of bond: one to the solid)", "what_changes": "the surface and its site", "here": "α-cristobalite SiO₂(101) with 4.9 F per nm²; site 1; (*O)SiF₃; bond to *O (a back bond)"}, {"series": "A molecule breaks one of a surface atom's bonds (the etchant: HF; the proton's relay: H₂O; the surface: α-cristobalite SiO₂(101) with 4.9 F per nm²; the site: 1; the atom's end groups at first: F; the kind of bond: one to the solid; the earlier steps' gas: HF)", "what_changes": "the number of earlier steps on that atom", "here": "2, (*O)SiF₃, bond to *O (a back bond)"}, {"series": "A molecule breaks one of a surface atom's bonds (the etchant: HX; the proton's relay: H₂O; the surface: α-cristobalite SiO₂(101) with 4.9 X per nm²; the site: 1; the bond: to *O (a back bond); the atom's end groups: X₃; the atom's bonds to the solid: 1; the earlier steps: 2 × HX)", "what_changes": "the halogen X", "here": "F"}], "method": {"slab": "The slab was cut from the bulk crystal, with two sheets of tetrahedra. Its lowest layers are held at the bulk's places, and their cut bonds are capped with H. Its top was annealed with the learned potential PET-MAD-S 1.6, and r²SCAN+rVV10 then chose among several forms. For this record DFT relaxed all but the 40 held atoms of the slab's 108 (Si₃₂H₁₀O₅₆F₁₀), in a periodic cell of 12.86 by 12.86 Å at 99° (1.63 nm²) that is 25 Å high. The cell's sides and the held atoms' places were set beforehand, with our DFT code, another plane-wave PAW code.", "dft": "Plane-wave PAW DFT in VASP 6.6.1, with a cutoff of 500 eV, the Γ point alone, Gaussian smearing of 0.01 eV and a dipole correction. Each gas is one molecule in a box, at the same cutoff. The PAW datasets are VASP's F_GW_new, H_GW, O_GW_new and Si, whose projectors are applied in real space on slabs. Structures were converged on r²SCAN+rVV10's own forces, to 0.03 eV/Å unless a doubt says otherwise, by our optimiser, in which a learned potential only chooses the next point. Each energy is then a single point from a fresh start, with its total moment held at a whole number. Where a closed shell on a slab had orbitals that polarise easily, or a narrow gap, a start with opposed moments was tried too, and a triplet if that won, if the gap was narrow or, in r²SCAN+rVV10, if one atom had filled and empty levels close together. A molecule with a small gap was tried at other total moments. Other methods began from r²SCAN+rVV10's moments, and on a slab kept an open shell's total. The lowest state is given, and that search can miss a lower one. The values in HSE06-D3(BJ), rev-vdW-DF2 and RPBE are such single points on r²SCAN+rVV10's structures, and not those methods' own minima or saddles. RPBE has no dispersion term, so can put a state that dispersion binds, as it does a large adsorbed molecule, far too high. Short launches in RPBE start each run, seed its spins, and print the charges of r²SCAN+rVV10's orbitals, which they then hold still. Their energies and forces, of which VASP can warn, aren't used. HSE06's exact exchange is on VASP's coarser grid (PRECFOCK = Fast), which by an estimate puts about 1% of such cases off by 0.02 to 0.05 eV, or over 10% of a small value.", "search": "Paths were searched with the potential PET-MAD (PET-MAD-S 1.6, learned from r²SCAN without spin), with D3(BJ) added. From 1 choice of reacting atoms it relaxed 154 poses with the bonds half made, tried to climb from 4 of them to saddles, and drove the bonds from 16 other starts, and found 18 paths, repeats included. 8 of the lowest paths were then tried in DFT. The record gives one that runs downhill from the gas if there is one, and otherwise the lowest, preferring those without side reactions. Each saddle has a negative curvature in DFT, and was followed down on both sides. A lower path, or another reaction altogether, may exist. Any barrier between the gas and the path's start wasn't searched for in DFT. Beside those counts, a second search from 22 new starts, with another learned potential, offered DFT two further paths. The lowest product was also sought by a second search, from new starts. Adsorbed forms were then sought again, by 234 relaxations on PET-MAD, this time also keeping those in which a proton passes to a base. DFT relaxed none of the new forms.", "clusters": "A value “on a cluster” is the slab's in HSE06-D3(BJ), plus the named method's less HSE06-D3(BJ)'s on H6F4O2Si2, which is cut from each structure around the reacting atoms, with H on its 3 cut bonds. A gas is its own cluster. Those runs are PySCF's, all-electron and scalar-relativistic (X2C), with density fitting and no counterpoise correction. The functionals are in x2c-TZVPPall with added diffuse functions, and the VV10 and rVV10 terms are evaluated on densities that were converged without them. CCSD(T) is on restricted Hartree–Fock orbitals in x2c-TZVPPall, with a frozen core, and without the empty natural orbitals that MP2 and HSE06 hardly fill. MP2 adds those orbitals and the step to x2c-QZVPPall with diffuse functions, without extrapolating. Whatever the cluster leaves out, such as most of a molecule's binding by dispersion, stays the hybrid's. As a test of the cut, the change from r²SCAN+rVV10 to HSE06-D3(BJ) in the reaction energy differs by 0.02 eV between cluster and slab, or 12% of that value. In six steps of deposition, ωB97M-V's values on a cluster lay a mean 0.07 eV (6%) from its values on the whole slab in our DFT code, mostly binding more, and 0.19 eV (25%) for one adsorption.", "zero_point_terms": "They are harmonic, from the vibrations of 11 atoms at and around the reacting bonds, with all the others held. DFT's are from central differences of 0.03 Å, which soften the turning of an X–H, so that a free H₂'s or HF's reads up to about 200i cm⁻¹. "}, "known_errors": ["Where 17 saddles from the same search were set against experiments, mostly for small molecules on silicon and metals, r²SCAN+rVV10's energy from the gas was off by 0.38 eV on average (70% of their mean size), and too low in 16. Against seven measured activation energies of eliminations from silanes, halodisilanes and germanes in the gas, r²SCAN+rVV10 with zero-point terms was off by 0.18 eV on average (8%), and missed our mark on the changes between like reactions (0.28 eV off, or about 100% of their mean size). On those molecules ωB97M-V (7%) and CCSD(T) (5%) met our marks. The highest step of one atom's removal didn't predict the measured activation energies of eight whole etches of Si and SiO₂, and missed our mark. Three of those, all by halogens or their atoms, had a stage for which no path to a stable product was found, and the other five were off by 0.8 eV on average (about 80%). These checks, and any counts of repeated searches, are from calculations in our DFT code, another code. The quickest 26 of 28 steps that were searched afresh in both codes had the same sort of outcome, though in one a search found only a part of the path. Their r²SCAN+rVV10 barriers and other energies differed by a mean 0.018 eV (under 2%), and by at most 0.05 eV but for two reaction energies (0.13 and 0.28 eV), whose searches probably found different products. The other 2 weren't compared.", "In a random 44 steps with a whole barrier, a harder search from another seed moved that by a mean 0.04 eV (3%), and lowered no highest saddle by over 0.05 eV, but in two it found only a barrier 0.3 or 0.5 eV (5 or 48%) higher. Of eight with a partial or stray path, it lowered one by 1.05 eV (75% of those barriers' mean). Of 11 with no barrier, it gave a saddle in one. ", "Energies are electronic ones, extrapolated to no smearing, with no zero-point, thermal or entropy terms and no spin–orbit coupling. They hold for this slab and coverage, and the slab's size wasn't varied for this case.", "A lower adsorbed form may still lie nearby. ", "A surface that earlier steps prepared may not be in its lowest form. "], "doubts": ["Some of these results are doubtful; see the notes after them."], "reacting_bonds": {"mechanism_searched": "The reacting Si atom gains F, and the O atom from which it parts gains H. The proton goes by way of H₂O, which takes it and gives up one of its own.", "site_and_mechanism": "by a relay", "bonds_to_form": ["Si81–F109", "O111–H110", "O85–H112"], "bonds_to_break": ["F109–H110", "O111–H112", "Si81–O85"]}, "outcome": "One saddle was found on the path. The step's largest rise is from the adsorbed complex to the products apart.", "values": [{"quantity": "barrier, for a later part of the step", "definition": "The energy of the saddle less that of the adsorbed complex. The path itself starts 0.15 eV above the latter, and no barrier between those two was calculated.", "eV": {"r²SCAN+rVV10": 0.69, "CCSD(T) on a cluster": 0.86, "HSE06-D3(BJ)": 0.8, "rev-vdW-DF2": 0.73, "RPBE": 1.11, "ωB97M-V on a cluster": 0.73}, "agreement": "The slab's 3 methods with dispersion span 0.11 eV, or 16% of r²SCAN+rVV10's value.", "zero_point_term_to_add_eV": {"r²SCAN+rVV10": 0.03}}, {"quantity": "saddle's energy from the gas, for a later part of the step", "definition": "The energy of the saddle less that of the reactants apart. It's negative where the saddle lies below the gas's level.", "eV": {"r²SCAN+rVV10": -0.55, "CCSD(T) on a cluster": -0.07, "HSE06-D3(BJ)": -0.22, "rev-vdW-DF2": -0.34, "RPBE": 0.84, "ωB97M-V on a cluster": -0.25}, "agreement": "The slab's 3 methods with dispersion agree on the sign, and span 0.33 eV, or 60% of r²SCAN+rVV10's value. RPBE, without dispersion, has the opposite sign to r²SCAN+rVV10.", "zero_point_term_to_add_eV": {"r²SCAN+rVV10": 0.21}}, {"quantity": "reverse barrier, for a part of the step", "definition": "The energy of the saddle less that of the path's end.", "eV": {"r²SCAN+rVV10": 0.65, "CCSD(T) on a cluster": 0.88, "HSE06-D3(BJ)": 0.77, "rev-vdW-DF2": 0.71, "RPBE": 1.39, "ωB97M-V on a cluster": 0.74}, "agreement": "The slab's 3 methods with dispersion span 0.12 eV, or 18% of r²SCAN+rVV10's value.", "zero_point_term_to_add_eV": {"r²SCAN+rVV10": 0.03}}, {"quantity": "largest rise", "definition": "Each method's own largest rise from one state to a later one, between the reactants and the products, among the states that it calculated. In r²SCAN+rVV10 it's from the adsorbed complex to the products apart.", "eV": {"r²SCAN+rVV10": 1.11, "CCSD(T) on a cluster": 0.86, "HSE06-D3(BJ)": 0.92, "rev-vdW-DF2": 0.9, "RPBE": 1.11, "ωB97M-V on a cluster": 0.88}, "agreement": "The slab's 3 methods with dispersion span 0.21 eV, or 19% of r²SCAN+rVV10's value.", "zero_point_term_to_add_eV": {"r²SCAN+rVV10": -0.12}}, {"quantity": "adsorption energy", "definition": "The energy of the adsorbed complex less that of the reactants apart. It's negative where the gas binds, before it reacts. Only places near the reacting sites were searched.", "eV": {"r²SCAN+rVV10": -1.24, "CCSD(T) on a cluster": -0.93, "HSE06-D3(BJ)": -1.02, "rev-vdW-DF2": -1.06, "RPBE": -0.27, "ωB97M-V on a cluster": -0.98}, "agreement": "The slab's 3 methods with dispersion agree on the sign, and span 0.22 eV, or 18% of r²SCAN+rVV10's value. RPBE, without dispersion, has the same sign as r²SCAN+rVV10.", "zero_point_term_to_add_eV": {"r²SCAN+rVV10": 0.19}}, {"quantity": "reaction energy", "definition": "The energy of the products apart less that of the reactants apart. It's negative where the step releases energy. The surface after was relaxed from this path's end, and may not be in its lowest form.", "eV": {"r²SCAN+rVV10": -0.13, "CCSD(T) on a cluster": -0.11, "HSE06-D3(BJ)": -0.1, "rev-vdW-DF2": -0.17, "RPBE": -0.53, "ωB97M-V on a cluster": -0.12}, "agreement": "The slab's 3 methods with dispersion agree on the sign, and span 0.07 eV, or 54% of r²SCAN+rVV10's value. RPBE, without dispersion, has the same sign as r²SCAN+rVV10.", "zero_point_term_to_add_eV": {"r²SCAN+rVV10": 0.07}}, {"quantity": "reaction energy before anything leaves", "definition": "The energy of the path's end less that of the reactants apart.", "eV": {"r²SCAN+rVV10": -1.21, "CCSD(T) on a cluster": -0.95, "HSE06-D3(BJ)": -0.99, "rev-vdW-DF2": -1.04, "RPBE": -0.55, "ωB97M-V on a cluster": -0.99}, "agreement": "The slab's 3 methods with dispersion agree on the sign, and span 0.22 eV, or 18% of r²SCAN+rVV10's value. RPBE, without dispersion, has the same sign as r²SCAN+rVV10.", "zero_point_term_to_add_eV": {"r²SCAN+rVV10": 0.18}}, {"quantity": "desorption energy of what leaves", "definition": "The energy of the products apart less that of the path's end. It includes the surface's relaxation afterwards, and no barrier to it was searched for.", "eV": {"r²SCAN+rVV10": 1.08, "CCSD(T) on a cluster": 0.84, "HSE06-D3(BJ)": 0.89, "rev-vdW-DF2": 0.88, "RPBE": 0.02, "ωB97M-V on a cluster": 0.88}, "agreement": "The slab's 3 methods with dispersion agree on the sign, and span 0.20 eV, or 19% of r²SCAN+rVV10's value.", "zero_point_term_to_add_eV": {"r²SCAN+rVV10": -0.11}}], "notes": ["A separate search over sites and conformers found no product of this equation alone that lies more than 0.05 eV below this path's.", "No rate is given, since the barrier or the vibrations that were calculated don't support one."], "states": {"about": "All of these are r²SCAN+rVV10's, unless a key names another method. An atom's number is its place in the cell, and a bonded neighbour is any atom within about 1.3 times the sum of the covalent radii, which at a saddle can be a mere contact. Energies count from the surface before the step, with any arriving gas far away. An imaginary wavenumber is from DFT's curvature along a direction that the optimiser's model gave, so its size is roughly a lower limit. Stiff vibrations are the harmonic ones above 1300 cm⁻¹, of the atoms around the reacting bonds alone. A slab's gap and edges are those of the whole thin slab at its k-points, surface states and underside included, so they aren't the material's own. Where a molecule has no bound empty level, its LUMO is a state of its box. The dipole is the whole cell's, and is positive where its positive end is on top. Bader's charges are from VASP's smooth valence density, in basins that critic2 found, and in tests lay up to 0.23 e from those of our DFT code (about 6% of Si's, and 10% of H's). ", "in_order": [{"state": "the surface before the step", "is": "a minimum", "lengths_Å": {"Si81–O85": 1.6}, "bonded_neighbours_Å": {"Si81": "F107 1.56, F101 1.57, F105 1.57, O85 1.60", "O85": "Si81 1.60, Si61 1.62"}, "bader_charges_e": {"Si81": 3.28, "O85": -1.62}, "gap_eV": {"r²SCAN+rVV10": 6.9, "HSE06-D3(BJ)": 8.1}, "band_edges_from_the_vacuum_eV": {"r²SCAN+rVV10": {"highest_filled": -9.17, "lowest_empty": -2.26}, "HSE06-D3(BJ)": {"highest_filled": -10.12, "lowest_empty": -2.02}}, "dipole_e_Å": -0.98, "angles_deg": {"Si81–O85–Si61": 142}}, {"state": "the first arriving gas", "is": "a molecule of HF", "lengths_Å": {"F109–H110": 0.92}, "stiff_vibrations_per_cm": [4055], "bonded_neighbours_Å": {"F109": "H110 0.92", "H110": "F109 0.92"}, "bader_charges_e": {"F109": -0.77, "H110": 0.77}, "homo_lumo_gap_eV": {"r²SCAN+rVV10": 9.72, "HSE06-D3(BJ)": 10.73}}, {"state": "the second arriving gas", "is": "a molecule of H₂O", "lengths_Å": {"O111–H112": 0.96}, "stiff_vibrations_per_cm": [1629, 3778, 3882], "bonded_neighbours_Å": {"O111": "H112 0.96, H113 0.96", "H112": "O111 0.96"}, "bader_charges_e": {"O111": -1.25, "H112": 0.62}, "homo_lumo_gap_eV": {"r²SCAN+rVV10": 7.19, "HSE06-D3(BJ)": 7.95}}, {"state": "the adsorbed complex", "is": "a minimum off the path, the lowest that was found with the gas whole, which may lie at another site", "energy_eV": -1.24, "lengths_Å": {"O111–H110": 1.46, "F109–H110": 1.0, "O111–H112": 0.98, "F109–H106": 1.62, "H112–O78": 1.85}, "stiff_vibrations_per_cm": [1643, 2644, 3536, 3798], "bonded_neighbours_Å": {"O78": "H108 0.98, Si54 1.62", "H106": "O57 0.99", "F109": "H110 1.00", "H110": "F109 1.00", "O111": "H113 0.96, H112 0.98", "H112": "O111 0.98"}, "bader_charges_e": {"O78": -1.48, "H106": 0.7, "F109": -0.81, "H110": 0.76, "O111": -1.3, "H112": 0.69, "sum over the atoms from the gas": 0.01}, "gap_eV": {"r²SCAN+rVV10": 6.95, "HSE06-D3(BJ)": 8.15}, "dipole_e_Å": -0.82}, {"state": "the path's start", "is": "a minimum", "energy_eV": -1.09, "lengths_Å": {"Si81–F109": 1.7, "O111–H110": 1.01, "O85–H112": 4.46, "F109–H110": 2.3, "O111–H112": 0.97, "Si81–O85": 1.69}}, {"state": "the saddle", "is": "a saddle", "energy_eV": -0.55, "lengths_Å": {"Si81–F109": 1.7, "O111–H110": 0.98, "O85–H112": 1.53, "F109–H110": 2.59, "O111–H112": 1.04, "Si81–O85": 1.76}, "angles_deg": {"H110–F109–Si81": 83, "O85–Si81–F109": 84, "F109–H110–O111": 96, "H112–O111–H110": 104, "O111–H112–O85": 164, "Si81–O85–H112": 95}, "stiff_vibrations_per_cm": [1378, 1570, 1741, 2449, 2756, 3634], "bonded_neighbours_Å": {"Si81": "F105 1.60, F107 1.61, F101 1.63, F109 1.70, O85 1.76", "O85": "Si61 1.63, Si81 1.76", "F109": "Si81 1.70", "H110": "O111 0.98", "O111": "H110 0.98, H112 1.04, H113 1.04", "H112": "O111 1.04"}, "bader_charges_e": {"Si81": 3.3, "O85": -1.58, "F109": -0.84, "H110": 0.72, "O111": -1.31, "H112": 0.68}, "gap_eV": {"r²SCAN+rVV10": 6.95, "HSE06-D3(BJ)": 8.17}, "dipole_e_Å": -1.02}, {"state": "the path's end", "is": "a minimum", "energy_eV": -1.21, "lengths_Å": {"Si81–F109": 1.57, "O111–H110": 0.96, "O85–H112": 1.0, "F109–H110": 4.01, "O111–H112": 1.61, "Si81–O85": 3.16}, "stiff_vibrations_per_cm": [1611, 3020, 3708, 3844], "bonded_neighbours_Å": {"Si81": "F105 1.56, F101 1.56, F107 1.57, F109 1.57", "O85": "H112 1.00, Si61 1.62", "F109": "Si81 1.57", "H110": "O111 0.96", "O111": "H110 0.96, H113 0.97", "H112": "O85 1.00"}, "bader_charges_e": {"Si81": 3.29, "O85": -1.5, "F109": -0.83, "H110": 0.68, "O111": -1.31, "H112": 0.69}, "gap_eV": {"r²SCAN+rVV10": 6.88, "HSE06-D3(BJ)": 8.02}, "dipole_e_Å": -0.49}, {"state": "the surface after the step", "is": "a minimum", "lengths_Å": {"O85–H112": 0.96}, "stiff_vibrations_per_cm": [3819], "bonded_neighbours_Å": {"O85": "H112 0.96, Si61 1.64", "H112": "O85 0.96"}, "bader_charges_e": {"O85": -1.47, "H112": 0.69}, "gap_eV": {"r²SCAN+rVV10": 6.77, "HSE06-D3(BJ)": 7.9}, "band_edges_from_the_vacuum_eV": {"r²SCAN+rVV10": {"highest_filled": -8.86, "lowest_empty": -2.09}, "HSE06-D3(BJ)": {"highest_filled": -9.81, "lowest_empty": -1.91}}, "dipole_e_Å": -0.78}, {"state": "the first leaving gas", "is": "a molecule of H₂O", "lengths_Å": {"O111–H110": 0.96}, "stiff_vibrations_per_cm": [1636, 3785, 3888], "bonded_neighbours_Å": {"H110": "O111 0.96", "O111": "H110 0.96, H113 0.96"}, "bader_charges_e": {"H110": 0.62, "O111": -1.24}, "homo_lumo_gap_eV": {"r²SCAN+rVV10": 7.19, "HSE06-D3(BJ)": 7.96}}, {"state": "the second leaving gas", "is": "a molecule of SiF₄", "lengths_Å": {"Si81–F109": 1.56}, "bonded_neighbours_Å": {"Si81": "F107 1.56, F105 1.56, F101 1.56, F109 1.56", "F109": "Si81 1.56"}, "bader_charges_e": {"Si81": 3.3, "F109": -0.82}, "homo_lumo_gap_eV": {"r²SCAN+rVV10": 10.5, "HSE06-D3(BJ)": 11.51}}]}, "structures": {"about": "Positions in Å of the reacting groups and the atoms that hold them, with the vacuum along +z. The minima and saddles are r²SCAN+rVV10's. The slab is periodic in its plane, so two bonded atoms may be printed a cell apart.", "the path's start": "Si61 7.45 13.99 11.82; Si81 6.65 12.79 14.42; O85 6.40 13.25 12.81; F101 7.79 13.94 14.64; F105 7.64 11.60 14.81; F107 5.68 13.52 15.54; F109 5.38 11.67 14.22; H110 4.19 13.27 15.36; O111 3.27 13.10 14.97; H112 2.65 13.84 15.14; H113 3.41 13.04 13.94", "the saddle": "Si61 7.62 13.97 11.80; Si81 7.25 12.30 14.44; O85 6.82 13.17 12.97; F101 8.76 12.88 14.33; F105 7.79 10.87 14.90; F107 6.75 13.26 15.64; F109 5.70 11.61 14.28; H110 4.93 13.97 15.00; O111 4.86 14.34 14.09; H112 5.73 14.02 13.64; H113 4.21 13.78 13.52", "the path's end": "Si61 7.48 13.97 11.83; Si81 7.27 11.55 15.46; O85 6.51 13.25 12.91; F101 8.55 11.63 14.58; F105 7.56 10.68 16.72; F107 6.86 12.99 15.93; F109 6.07 10.92 14.68; H110 5.18 14.77 15.38; O111 5.19 14.89 14.42; H112 6.09 13.86 13.57; H113 4.29 14.70 14.10"}, "notes_on_the_results": {"doubts": ["At the path's start F109–H110 parted already. No saddle was located for that, and one may lie higher."]}, "run_times": ["search for the lowest product with the learned potential PET-MAD and D3(BJ), 4 runs (106 to 113 atoms): 309 to 512 s each on 16 vCPUs (AMD EPYC).", "relaxations with the learned potential PET-MAD and D3(BJ) (108 atoms): 595 s on 8 vCPUs (AMD EPYC).", "search for the step's paths with the learned potential PET-MAD and D3(BJ) (113 atoms): 4,359 s on 16 vCPUs (AMD EPYC).", "starts for a second search with the learned potential PET-MAD and D3(BJ) (113 atoms): 603 s on 8 vCPUs (AMD EPYC).", "searches for saddles and their ends with a learned potential, and not DFT (113 atoms): 160 s on one shared H100.", "single points on a second search's paths with the learned potential PET-MAD and D3(BJ) (113 atoms): 198 s on 4 vCPUs (AMD EPYC).", "first guesses at the step's saddles with the learned potential PET-MAD and D3(BJ) (110 atoms): 284 s on 16 vCPUs (Intel Xeon).", "relaxations with a learned potential, and not DFT (105 atoms): 13 s on one shared H100.", "checks of the proposed structures with the learned potential PET-MAD and D3(BJ) (110 atoms): 33 s on 8 vCPUs (AMD EPYC).", "search for adsorbed complexes with the learned potential PET-MAD and D3(BJ), 2 runs (113 atoms): 726 to 834 s each on 16 vCPUs (AMD EPYC).", "single points of a molecule or a capped cluster in HSE06-D3(BJ), ωB97M-V, r²SCAN+rVV10, in a triple-zeta basis, in PySCF, 9 runs (2 to 14 atoms): 9 to 102 s each on 8 vCPUs (AMD EPYC, Intel Xeon).", "CCSD(T) of a molecule or a capped cluster in a triple-zeta basis, with MP2 in a quadruple-zeta one, in PySCF, 6 runs (2 to 9 atoms): 6 to 74 s each on 8 vCPUs (AMD EPYC, Intel Xeon).", "CCSD(T) of a molecule or a capped cluster in a triple-zeta basis, with MP2 in a quadruple-zeta one, in PySCF, 3 runs (14 atoms): 346 to 368 s each on 16 vCPUs (AMD EPYC, Intel Xeon)."]}